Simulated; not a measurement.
{"fragment": "CH3Cl", "formula": "CH3Cl", "face": "tetragonal MoSi₂(110)", "about": "Part of a network of reactions for the thermal atomic layer deposition of MoSi2 on itself. The slab was cut from the crystal at rev-vdW-DF2's lattice (a = 3.215, c = 7.867 Å), and is 6.8 Å thick, with its lowest 50% of atoms held and Mo and Si outermost. In rev-vdW-DF2 its surface energy is 8% above that of the lowest face that was tried, (112), at chemical potentials midway between those of the film's equilibria with its two neighbouring solids. In rev-vdW-DF2's tests of this slab with Cl, CO and an adatom, a finer k-mesh than the energies' moved an energy of adsorption by up to 0.005 eV (0.2%), a wider cell (where the site was the same) by 0.007 eV (0.3%), and more held layers by 0.04 eV (2.1%), where the percentages are of those energies' mean size. The film is taken to be this form of the crystal, though it may grow in another, or be amorphous.", "method": "Plane-wave PAW DFT. rev-vdW-DF2 made the structures and vibrations, from starts that learned potentials proposed, and r²SCAN+rVV10, optB88-vdW and RPBE are single points on those structures. optB88-vdW is close kin to rev-vdW-DF2, so their agreement shows little, and RPBE has no dispersion, so it binds large fragments too weakly. A star marks what is adsorbed. Each fragment is alone in its cell on a clean face, where a film that grows is crowded and rough. Energies are electronic, with no zero-point energy unless they say so. The slab is Mo28Si56, with its lowest 42 atoms held, in a cell of 1.25 nm² by 25 Å, with a dipole correction. Its k-mesh is 2×2 shifted for structures and 3×3 for energies, which are extrapolated from a Gaussian smearing of 0.2 eV. Each energy had a search for lower electronic states. rev-vdW-DF2's also tested for a magnet, and the other methods have spin only where it found one. Free molecules and solids were relaxed in rev-vdW-DF2 too, in cells and meshes of their own, and each method has one cutoff for them and the slab. Atoms count as bonded within 1.22 times the sum of their covalent radii plus 0.1 Å, and hollows of different stacking aren't told apart. Wavenumbers are with the slab held still, so by the reduced mass the stretch of a bond to one of its atoms is too low, by up to about half where that atom is much the lighter.", "search": "The learned potential PET-MAD relaxed 40 starts, which were made by docking it at random sites. It then tried 16 changes to the lowest. Another learned potential relaxed 96 more starts. DFT relaxed 4 of the proposed structures.", "known_errors": ["Against 9 binding energies of H, O and small molecules on Ru, Rh and Ir, derived from measurements, the mean absolute error was 0.33 eV (29% of the mean size) in rev-vdW-DF2, 0.49 (43%) in r²SCAN+rVV10, 0.33 (29%) in optB88-vdW and 0.29 (25%) in RPBE. In rev-vdW-DF2, all of them were too strong. RPBE's error is mostly that of NH₃ and two alkanes, which it binds too weakly or not at all. In rev-vdW-DF2, 7 differences between them of over 0.2 eV (0.61 on average) were 25% off, and 100% had the right sign. So rev-vdW-DF2 missed our pass mark (0.2 eV and 25%, with differences under 50% off and 85% right in sign). Trends between faces are barely tested. No measured case had a halogen, a precursor or a large ligand, or was on Mo or a compound.", "A random 75 early fragments were searched again, about three times as hard and from another seed. In rev-vdW-DF2 that found a state over 0.1 eV lower (3% of a mean formation energy) in 6 of them, by at most 0.8 eV. The larger ones among them had had about 50 to 65 starts on PET-MAD, where later ones have 112."], "adsorption_energy_eV": {"reaction": "CH3Cl(g) → CH3Cl*", "rev-vdW-DF2": -0.74, "r²SCAN+rVV10": -0.79, "optB88-vdW": -0.76, "RPBE": -0.11, "range": "0.68 eV, 113% of their mean size (0.05 eV without RPBE)", "signs": "agree"}, "formation_energy_eV": {"reaction": "CH4(g) + HCl(g) → CH3Cl* + H2(g)", "rev-vdW-DF2": 0.1, "r²SCAN+rVV10": 0.16, "optB88-vdW": 0.07, "RPBE": 0.82, "range": "0.75 eV, 261% of their mean size (0.09 eV without RPBE)", "signs": "agree"}, "desorption": {"about": "Whole, by detailed balance with an ideal gas, assuming that every collision sticks with no barrier, on 15 sites a nm². It may react sooner. The adsorbate's atoms vibrate harmonically on a rigid slab, with imaginary modes and those under 50 cm⁻¹ raised to that, which understates the entropy of what is loosely bound.", "°C": [200, 300, 400], "rev-vdW-DF2_zero_point_change_on_adsorbing_eV": 0.03, "free_energy_of_adsorption_at_10_Pa_eV": {"rev-vdW-DF2": [0.37, 0.59, 0.8], "r²SCAN+rVV10": [0.33, 0.54, 0.76], "optB88-vdW": [0.35, 0.57, 0.78]}, "log10_rate_constant_per_s": {"rev-vdW-DF2": [8.0, 9.2, 10.0], "r²SCAN+rVV10": [7.5, 8.8, 9.7], "optB88-vdW": [7.8, 9.0, 9.9], "range": [0.5, 0.4, 0.3]}, "unbound_at_this_structure_or_too_weakly_bound_for_a_rate_in": ["RPBE"]}, "in_rev-vdW-DF2": {"bonded": "Cl to 1 Mo", "bonds_to_the_slab_Å": {"Cl5–Mo(s)": [2.61]}, "own_bonds_Å": {"C1–H2": 1.09, "C1–H3": 1.09, "C1–H4": 1.09, "C1–Cl5": 1.82}, "bader_charge_e": -0.02, "bader_charges_e": {"C1": 0.1, "H2": 0.06, "H3": 0.06, "H4": 0.06, "Cl5": -0.29}, "work_function_eV": {"clean": 4.45, "with_it": 3.9}, "d_band_centre_of_the_bonded_atoms_when_clean_eV": -0.11, "largest_move_of_a_slab_atom_Å": 0.05, "wavenumbers_cm-1": "43 58 71 137 141 185 631 982 985 1307 1406 1416 2970 3073 3087", "structure_Å": "C1 0.00 0.00 3.39; H2 0.13 0.17 4.46; H3 0.37 -0.98 3.07; H4 -1.04 0.15 3.08; Cl5 1.00 1.26 2.55; Mo(s) 0.91 1.10 -0.06"}, "run_times": ["a search for a fragment's poses with the learned potential PET-MAD (89 atoms): 183 s on 16 vCPUs (Intel Xeon).", "relaxations with a learned potential, and not DFT (89 atoms): 9 s on one shared H100.", "rev-vdW-DF2 relaxation of a slab, 5 runs (84 to 89 atoms): 23 to 341 s each on 16 vCPUs (AMD EPYC, Intel Xeon).", "rev-vdW-DF2 single point on a slab, with a search for lower electronic states, 3 runs (84 to 89 atoms): 23 to 313 s each on 16 vCPUs (AMD EPYC).", "r²SCAN+rVV10 single point on a slab, with a search for lower electronic states, 2 runs (84 to 89 atoms): 89 to 173 s each on 16 vCPUs (AMD EPYC, Intel Xeon).", "optB88-vdW single point on a slab, with a search for lower electronic states, 2 runs (84 to 89 atoms): 34 to 71 s each on 16 vCPUs (AMD EPYC, Intel Xeon).", "RPBE single point on a slab, with a search for lower electronic states, 2 runs (84 to 89 atoms): 37 to 100 s each on 16 vCPUs (AMD EPYC, Intel Xeon).", "rev-vdW-DF2 force constants of an adsorbate by finite differences in the DFT code (89 atoms): 437 s on 16 vCPUs (AMD EPYC)."]}